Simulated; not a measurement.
{"formula": "LaMnNiGe2", "space_group": "I-4m2", "property": "surface energy and work function", "of": {"face": "(0 0 1)", "terminations": ["Ge, with MnNi at 1.29 Å beneath it as cut", "La, with Ge at 1.31 Å beneath it as cut"]}, "method": {"name": "r²SCAN on a slab", "program": "dft", "known_error": "In our r²SCAN tests on four faces of Fe and Ni, work functions were 0.25 to 1.0 eV too low, and Fe's mean surface energy matched measurement; other magnets' are untested."}, "notes": ["The slab was started in the crystal's magnetic order, and no other was tried at the face.", "The surface stress is rough: in our test on one face of a metal, it went from 0.8 to 1.9 N/m with the mesh and the thickness.", "The moments are sizes, for each element's outermost atoms, however deep those lie. Each is within a sphere whose radius is about 0.4 of its atom's shortest bond, so a change in that bond at the face changes the value by that alone.", "The cut breaks 22.6 La–Ge (3.25 Å), 11.3 La–Mn (3.34 Å), 11.3 La–Ni (3.34 Å) and 5.7 Ge–Ge (2.61 Å) bonds per nm², for the two new faces together.", "The slab's two sides differ, so its energy and stress are their means, and any pair of numbers is in the order of the terminations.", "The slab is bare and stoichiometric. A learned potential (PET-OMat) chose its cut and starting positions, from which r²SCAN relaxed it, with its middle held. A reconstruction may have been missed, and no other thickness was tried.", "The remaining notes are on the crystal's structure and ground state.", "r²SCAN can give a metal moments that are too large, or that the real one lacks, and can choose the wrong order."], "structure": {"cell": {"a": 4.207, "c": 10.397}, "sites": [["La", "2a", 0, 0, 0], ["Mn", "2c", 0, 0.5, 0.25], ["Ni", "2d", 0, 0.5, 0.75], ["Ge", "4e", 0, 0, 0.3743]], "relaxed_in": "r²SCAN", "starting_structure": "a calculated one from the Alexandria database", "slab": {"atoms": 10, "thickness_A": 10.4, "surface_cell": {"a": 4.21, "b": 4.21, "gamma": 90.0}}}, "values": {"mean_surface_energy_J_per_m2": 1.36, "work_function_eV": [4.77, 2.27], "mean_tensile_surface_stress_averaged_over_directions_N_per_m": 0.1, "outer_atoms_move_out_from_slab_middle_A": [{"Ge": -0.25}, {"La": -0.32}], "moment_within_spheres_of_topmost_atoms_μB": [{"Mn": 3.25, "Ni": 0.06}, {"Mn": 3.64, "Ni": 0.31}], "their_moment_within_spheres_in_the_crystal_μB": [{"Mn": 3.65, "Ni": 0.32}, {"Mn": 3.65, "Ni": 0.32}]}, "ground_state": {"method": "r²SCAN", "program": "dft", "energy_above_hull_meV_per_atom": 19, "magnetic_order": "ferromagnetic"}, "notes_on_the_results": {"notes": ["Another cut of this face gives 1.4 J/m²."]}, "run_times": {"this_property": ["The learned potential PET-OMat, first guess at the structure, which DFT may not use (5 atoms): 8 s on 4 vCPUs (AMD EPYC).", "The learned potential PET-OMat, screening and relaxations of candidate slabs, 3 runs (at most 96 atoms): from 36 s (1 face) to 2.9 min (13 faces) on 16 vCPUs, summing to 4.2 min.", "r²SCAN relaxation in a fixed cell, 6 runs (spin-polarised, cell with vacuum): from 60 s (10 atoms, 81 k-points, 5 steps) to 8.2 min (40 atoms, 25 k-points, 5 steps) on 16 vCPUs, summing to 17 min.", "r²SCAN single point, 11 runs (spin-polarised): from 43 s (10 atoms, 169 k-points, cell with vacuum) to 9.2 min (40 atoms, 49 k-points, cell with vacuum) on 16 vCPUs (Intel Xeon), summing to 35 min.", "r²SCAN single point (5 atoms, 13×13×13 k-mesh, spin-polarised): 71 s on 4 vCPUs (Intel Xeon).", "Together these used 15 vCPU-hours.", "These runs were for 6 cuts of its faces together."]}}